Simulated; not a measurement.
{"formula": "TlTaS3", "space_group": "Pnma", "property": "point defect", "of": {"defect": "interstitial H"}, "method": {"name": "DD-RSH-CAM supercell at one k-point, with the atoms held where r²SCAN left them after a search in PBEsol, and corrected for its size", "program": "VASP 6.6.1, with our DFT code for the band gap and the permittivities, and pydefect 0.10.1 for the correction", "known_error": "Hydrogen's levels were 0.13 eV from measured ones on average in eight semiconductors."}, "notes": ["Charges from +1 to −1 were calculated, in a supercell of 60 atoms whose images lie 10.0 Å apart. There, at one mean-value k-point, away from Γ, VASP relaxed eleven defect structures with PBEsol, and then, with r²SCAN, the best at each charge that the defect held. A relaxation stops, often at its first step in the second functional, once it is predicted to gain under 4 meV more in the first or 8 meV in the second, and that gain is counted. One that runs out of steps may have up to 50 meV left. The size correction (after Kumagai and Oba) uses a static permittivity of 20 to over 200 by axis.", "Only its likeliest places were calculated, so a lower one may have been missed. Only the nearest neighbours are listed, so longer bonds may be left out.", "A shallow level's depth isn't the hybrid's own, since the model takes its mass and permittivity from the study in r²SCAN."], "caution": "The crystal's structure or ground state is in some doubt; see the notes after the results.", "structure": {"cell": {"a": 9.34, "b": 3.519, "c": 14.456}, "sites": [["Tl", "4c", 0.0253, 0.25, 0.1726], ["Ta", "4c", 0.3389, 0.25, 0.9305], ["S", "4c", 0.2461, 0.25, 0.7875], ["S", "4c", 0.3082, 0.25, 0.5], ["S", "4c", 0.479, 0.25, 0.0982]], "relaxed_in": "r²SCAN", "starting_structure": "a measured one from the Crystallography Open Database"}, "values": {"host_band_gap_eV": 1.16, "stable_charges": [1, 0], "transition_levels": [{"charges": "+1/0", "above_valence_band_eV": 1.16, "below_conduction_band_eV": 0.0, "kind": "shallow donor"}]}, "ground_state": {"method": "r²SCAN", "program": "our DFT code", "energy_above_hull_meV_per_atom": 0, "magnetic_order": "none"}, "notes_on_the_results": {"notes": ["VASP then ran DD-RSH-CAM on two of the defect's structures and on the perfect cell, with the atoms held. Those are the states that were stable in r²SCAN or might become so, and the hybrid hasn't tested any other charge. The valence-band top is the perfect cell's highest level, moved by r²SCAN's step from its k-point to the true top, and the gap of 1.2 eV is DD-RSH-CAM's by our DFT code. These values leave out spin–orbit coupling, which hardly changes the ground state's gap. DD-RSH-CAM's share of exact exchange falls from 100% at short range to 11% at long range, which is the inverse of the crystal's electronic permittivity, and is half way between at 0.4 Å. Where a band edge is made of d levels whose shell isn't full, DD-RSH-CAM's gap can be far too wide: by 1 to 3 eV in the monoxides from MnO to NiO (Liu et al., 2020, J. Phys.: Condens. Matter 32, 015502). In our tests it is 0.7 eV too wide in TiO₂, whose shell is empty, and in LiCoO₂, whose cobalt has no moment, it is 6.5 eV where HSE06 gives 4.2.", "As the Fermi level rises through the gap, the defect's charge goes from +1 to 0. (+1/0) is shallow: no deeper state of its electron was found, and a hydrogen-like model with a calculated band mass of 0.73 free-electron masses binds it by under 0.01 eV. No negative state was found to be stable in the gap.", "Counting from the valence-band top, the study from r²SCAN's energies, in HSE06's gap of 1.1 eV, has (+1/0) shallow, under 0.01 eV from the conduction-band bottom by a hydrogen-like model.", "At a charge of +1, it has 1 S at 1.39 Å.", "The remaining notes are on the crystal's structure and ground state.", "Without spin–orbit coupling, a narrow gap in r²SCAN of a compound of Sb, Te, Hg or Tl can be too wide as well as too narrow."]}, "run_times": {"this_property": ["Our DFT code, r²SCAN DFPT permittivity and Born charges with their ground state (20 atoms, 84 k-points, 384-point k-mesh for the density and further k-points of its own for the field's response): 3.4 min on 16 vCPUs (AMD EPYC).", "Our DFT code, RPA@r²SCAN dielectric matrix at one q-point with its ground state (20 atoms, 3 k-points, 1,982 empty bands, 150 eV screening cutoff): 1.9 min on 16 vCPUs (Intel Xeon).", "Our DFT code, DD-RSH-CAM single point, 2 runs (20 atoms, 32 k-points): 64 s to 1.7 min each on 32 vCPUs (AMD EPYC).", "Our DFT code, DD-RSH-CAM's screened stand-in single point with band energies (20 atoms, 32 k-points, bands at 3 k-points): 2.8 min on 32 vCPUs (AMD EPYC).", "Our DFT code, r²SCAN single point (20 atoms, 20 k-points): 9 s on 4 vCPUs (AMD EPYC).", "Our DFT code, r²SCAN single point (20 atoms, 84 k-points): 19 s on 4 vCPUs (AMD EPYC).", "Our DFT code, HSE06 single point with band energies (20 atoms, 32 k-points, bands at 3 k-points): 2.1 min on 32 vCPUs (AMD EPYC).", "Our DFT code, HSE06 single point (20 atoms, 32 k-points): 93 s on 32 vCPUs (AMD EPYC).", "Our DFT code, r²SCAN single point with band energies (20 atoms, 48 k-points, bands at 4 k-points): 17 s on 4 vCPUs (AMD EPYC).", "Our DFT code, r²SCAN DFPT Γ-point phonons, permittivity and Born charges with their ground state (20 atoms, 84 k-points, 384-point k-mesh for the density and further k-points of its own for the field's response): 4.6 min on 16 vCPUs (AMD EPYC).", "Our DFT code, r²SCAN DFPT Γ-point phonons with their ground state (20 atoms, 330 k-points): 4.2 min on 16 vCPUs (AMD EPYC).", "pydefect, finite-size charge corrections, 14 runs: 3 to 4 s each on 4 vCPUs (AMD EPYC), summing to 54 s.", "Its runs, timed or not, include those on the perfect crystal, and the semilocal search for the defect's structures."]}}